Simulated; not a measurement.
{"formula": "LaYO2Se", "space_group": "P2_1/m", "property": "spin–orbit splittings at the band edges", "method": {"name": "r²SCAN with spin–orbit coupling", "program": "dft", "known_error": "In our tests on 11 semiconductors with no atom heavier than tellurium, r²SCAN's split-off energies were typically 5% under the measured ones (in Carrier and Wei, arXiv:cond-mat/0403409), while its gaps are usually too narrow, and its spin splittings have had only one test against measurement (Sakano et al., arXiv:1205.3005)."}, "notes": ["The bands, and so the gap, were made self-consistent with spin–orbit coupling, with no atom moved.", "The crystal has an inversion, which with time reversal keeps every level twofold, so no band's spins are split.", "Coordinates of k are in the reciprocal axes of the conventional cell.", "The remaining notes are on the crystal's structure and ground state.", "The gap in r²SCAN is typically 20 to 30% too narrow, by our tests."], "structure": {"cell": {"a": 6.674, "b": 4.107, "c": 7.815, "beta": 108.38}, "sites": [["La", "2e", 0.1919, 0.25, 0.4282], ["Y", "2e", 0.1709, 0.25, 0.9204], ["O", "2e", 0.9855, 0.25, 0.6299], ["O", "2e", 0.9853, 0.25, 0.1117], ["Se", "2e", 0.549, 0.25, 0.2466]], "relaxed_in": "r²SCAN", "starting_structure": "a calculated one from the Alexandria database"}, "values": {"r²SCAN_gap_without_the_coupling_eV": 2.88, "r²SCAN_gap_with_the_coupling_eV": 2.86, "valence_top_at": "zone-boundary point k = (0.5, 0, −0.5)", "conduction_bottom_at": "near k = (0.5, 0.42, −0.5)", "valence_spin_splitting_meV": 0, "valence_spin_splitting_coefficient_α_eV_Å": 0, "conduction_spin_splitting_meV": 0, "conduction_spin_splitting_coefficient_α_eV_Å": 0}, "ground_state": {"method": "r²SCAN", "program": "dft", "energy_above_hull_meV_per_atom": 16, "magnetic_order": "none"}, "notes_on_the_results": {"notes": ["Without the coupling, neither edge is a threefold level that lies clear of the other bands, so no split-off energy is given."]}, "run_times": {"this_property": ["r²SCAN+SOC single point with band energies (10 atoms, 50 k-points, with a search for the band edges over many further k-points): 14 s on 16 vCPUs (AMD EPYC)."]}}